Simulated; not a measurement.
{"formula": "CuFeSe2", "space_group": "P-42m", "property": "the band gap in LAK, TASK, mTASK or HLE17, semilocal stand-ins for a hybrid", "method": {"name": "a meta-GGA made for gaps, starting from the crystal as relaxed in r²SCAN", "program": "VASP 6.6.1", "settings": {"functional": "LAK"}, "run_in": "LAK", "in_general": "Each meta-GGA is self-consistent on the ground state's structure and magnetic order, without spin–orbit coupling. In our tests against measured gaps, mean errors for s–p semiconductors and wide-gap insulators were: TASK +0.1 and −0.5 eV, mTASK +0.4 and +0.5, LAK −0.2 and −2.4, HLE17 −0.3 and −1.7, and r²SCAN −0.6 and −2.5. All were low for oxides with empty d shells, and TASK averaged −0.7 in oxides and fluorides. VASP gives the levels, and our own scripts find the band edges. Any check in GPAW calls Libxc through a wrapper of our own for LAK and HLE17, and makes some of its PAW files afresh.", "caveats": ["X-rays barely tell Cu from Fe. Here Fe is on two sites in equal numbers, as Mössbauer spectra show. The structure was published in P-42c, but lies within 0.1 Å of one in P-42m with half the cell."]}, "structure": {"cell": {"a": 5.54, "c": 5.595}, "sites": [["Cu", "2e", 0.5, 0, 0], ["Fe", "1a", 0, 0, 0], ["Fe", "1c", 0, 0, 0.5], ["Se", "4n", 0.2474, 0.2474, 0.2536]], "relaxed_in": "r²SCAN", "starting_structure": "a guess, made by exchanging Cu and Fe in an entry of the Crystallography Open Database"}, "values": {"band_gap_in_LAK_in_eV": 0.71, "excess_of_the_least_direct_gap_over_the_band_gap_in_LAK_in_eV": 0.25}, "notes_on_the_results": {"notes": ["Band gap in LAK, by VASP, on the structure and in the magnetic order that r²SCAN gave: 0.71 eV, indirect. The least direct gap is 0.96 eV. That is in the zone of the magnetic cell, which is twice as large as the crystal's primitive cell and folds its bands.", "Band gap in r²SCAN itself, by our DFT code in the ground state: 0.58 eV, indirect.", "Moments within atomic spheres in LAK: Fe 3.32 to 3.42 μB (r²SCAN has 3.18 to 3.29)."]}, "run_times": {"this_calculation": ["VASP, LAK ground state and band-edge search, including its r²SCAN start (16 atoms, 64 k-points, spin-polarised): 82 min on 16 vCPUs (AMD EPYC)."]}}